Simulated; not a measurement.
{"formula": "Ca2IrGa3", "space_group": "R-3m", "property": "optical response and colour of a metal", "method": {"name": "r²SCAN", "program": "dft", "known_error": "In our tests on 21 metals, its reflectance near 633 nm missed the measured one by 4 percentage points in the median, but by 19 to 28 in copper, TiN and AuAl₂, and in an earlier test by 38 in VN."}, "notes": ["The spectrum is that of independent particles, without local fields or spin–orbit coupling. The free electrons' damping isn't calculated, but taken as 0.1 eV. The transitions between bands are smeared by 0.1 eV, and their lifetimes, which would smooth peaks and dips, are left out.", "A reflectance is a flat surface's at normal incidence, and the colour is that of its mirror reflection in daylight. They and ε are means over polarisations. The film is free-standing and has that mean ε, and the sunlight is AM1.5G. The sphere is far smaller than the wavelength, and a value for a range is a mean over photon energy.", "The lowest plasmon is taken as the first energy at which ε₁ rises through zero with an ε₂ under 2, or under 5 if that zero is sharp. The strongest peak of energy loss can lie far higher. Over 8 eV ε₁ often grazes zero, so the plasmon can be many eV wide, and another zero could have counted. Its energy hasn't been tested against measurement."], "values": {"unscreened_plasma_energy_of_free_electrons_eV": 5.13, "polarisation_of_plasmon_and_onset": "none, as they are those of the mean ε", "lowest_plasmon_eV": 14.08, "interband_onset_eV": null, "reflectance_percent": {"450 nm": 45, "550 nm": 58, "633 nm": 62, "650 nm": 63}, "permittivity_at_633_nm": {"ε1": -8.1, "ε2": 14}, "interband_ε2": {"0.5 eV": 66, "0.75 eV": 30, "1 eV": 30, "1.25 eV": 28, "1.5 eV": 24, "2 eV": 14, "3 eV": 9.9, "5 eV": 6.5}, "plasmonic_quality_−ε1/ε2_at_633_nm": 0.57, "colour_CIELAB": {"L*": 80, "a*": 2, "b*": 12, "C*": 12}, "sunlight_absorbed_by_an_opaque_piece_percent": 36, "daylight_through_a_10_nm_film_percent": 35, "width_of_hyperbolic_range_eV": 0.0, "absorption_of_a_small_sphere_in_water_um2_per_um3": {"400 to 700 nm": 23, "700 to 1350 nm": 4.9}, "mean_interband_ε2_from_800_to_2500_nm": 32}, "structure": {"cell": {"a": 5.445, "c": 13.136}, "sites": [["Ca", "6c", 0, 0, 0.3726], ["Ir", "3a", 0, 0, 0], ["Ga", "9d", 0.5, 0, 0.5]], "relaxed_in": "r²SCAN", "starting_structure": "a calculated one from the Alexandria database"}, "ground_state": {"method": "r²SCAN", "program": "dft", "energy_above_hull_meV_per_atom": 99, "magnetic_order": "none"}, "notes_on_the_results": {"notes": ["The free electrons' plasma energy is 5.13 eV (5.1 across c and 5.2 along c). With the transitions between bands, the lowest plasmon lies at 14.08 eV, where the mean ε₁ rises through zero and ε₂, with the free electrons' part, is 0.56.", "The mean ε₂ of the transitions between bands is already over 1 at 0.3 eV, the lowest energy that is looked at, so no onset is given. A clear window, in which it stays under 1 just above the plasmon, is looked for only where the plasmon lies under 5 eV.", "At 633 nm, depending on the polarisation, it reflects 60% across c and 65% along c, a contrast of 5 points.", "The absorption of a small sphere of it in water has no strong, clear peak between 0.5 and 5 eV, but rises to 70 μm² per μm³ by 5 eV. The sphere's plasmon needs ε₁ near −3.5 and a small ε₂.", "From 5.46 eV to 5.74 eV, ε₁ is negative for one polarisation and positive for another, and that is the widest of several such stretches. But to count as hyperbolic it has to be larger in size than ε₂ in both, and no such range is 0.05 eV wide. Within that stretch it comes nearest at 5.56 eV, where ε is −0.49 + 6.7i across c and 0.40 + 6.2i along c.", "The remaining notes are on the crystal's structure and ground state.", "The crystal lies 99 meV per atom above another structure of this formula, one from Alexandria in space group P6_3/mmc."]}, "run_times": {"this_property": ["r²SCAN single point with independent-particle optics (6 atoms, 8×8×8 k-mesh, 88 bands, k·p interpolation between the k-points): 67 s on 4 vCPUs (Intel Xeon)."]}}